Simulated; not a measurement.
{"formula": "SrSnGe2S6", "space_group": "C2/c", "property": "band gap under pressure", "method": {"name": "r²SCAN+rVV10, from cells of slightly less and more volume with the shape and atoms relaxed, at 0 K", "program": "dft", "known_error": "In our tests of r²SCAN on nine mostly stiff crystals without moments, the gap's dE/d ln V was on average 1.0 eV from the measured one and its dE/dP 7 meV per GPa, though a soft crystal's error per GPa can be many times that."}, "notes": ["The slopes leave out spin–orbit coupling, which can change them.", "The remaining notes are on the crystal's structure and ground state.", "The gap in r²SCAN+rVV10 is typically 20 to 30% too narrow, by our tests."], "caution": "Some of these results are doubtful; see the notes after them.", "structure": {"cell": {"a": 13.066, "b": 11.528, "c": 6.978, "beta": 107.05}, "sites": [["Sr", "4e", 0, 0.1149, 0.25], ["Sn", "4e", 0, 0.7066, 0.25], ["Ge", "8f", 0.2131, 0.4138, 0.2334], ["S", "8f", 0.1104, 0.0961, 0.6762], ["S", "8f", 0.1429, 0.448, 0.4947], ["S", "8f", 0.1512, 0.2454, 0.1221]], "relaxed_in": "r²SCAN+rVV10", "starting_structure": "a calculated one from the Alexandria database"}, "values": {"gap_slope_with_pressure_meV_per_GPa": -102, "gap_slope_with_log_volume_eV": 3.38, "least_direct_gap_slope_with_log_volume_eV": 3.68, "hydrostatic_bulk_modulus_GPa": 33.0}, "ground_state": {"method": "r²SCAN+rVV10", "program": "dft", "energy_above_hull_meV_per_atom": 94, "band_gap_eV": 1.51, "band_gap_with_spin_orbit_eV": 1.51, "magnetic_order": "none"}, "notes_on_the_results": {"notes": ["With 2% less and more volume (steps of 0.02 in ln V), and the shape and atoms relaxed, the pressure changes by +0.64 and −0.68 GPa, which is a bulk modulus of 33.0 GPa. Each 1% of volume changes a by 0.08%, b by 0.85% and c by −0.05%, and the angles too.", "The r²SCAN+rVV10 gap changes by −71 meV when squeezed and by +64 meV when stretched, so dE/d ln V is 3.38 eV and dE/dP is −102.3 meV per GPa.", "The least direct gap changes by −75 meV when squeezed and by +72 meV when stretched, so its dE/d ln V is 3.68 eV and its dE/dP is −111.6 meV per GPa.", "Its elastic constants didn't settle whether the structure is mechanically stable, and these results are for it with its symmetry kept."]}, "run_times": {"this_property": ["r²SCAN+rVV10 relaxation in a fixed cell, 9 runs (20 atoms, 90 k-points): from 16 s to 59 s (both of those: 4 steps) on 16 vCPUs, summing to 4.7 min.", "r²SCAN+rVV10 single point with band energies, 3 runs (20 atoms, 24 k-points): from 10 s (bands at 45 k-points) to 15 s (bands at 54 k-points) on 16 vCPUs, summing to 36 s.", "Together these used 84 vCPU-minutes."]}}